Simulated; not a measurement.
{"formula": "LiBi2TaS6", "space_group": "R3", "property": "band gap", "method": {"name": "HSE06, without phonons or spin–orbit coupling, but for the values that name the coupling", "program": "dft", "known_error": "In our tests on 56 compounds of Tl, Pb or Bi, HSE06 without spin–orbit coupling missed the measured gap by 0.5 eV on average, and was usually too wide."}, "notes": ["HSE06's band edges were sought on its k-mesh, at points where the ground state's bands lie at or near their edges, and where its own levels pointed to a narrower gap. So a place that symmetry doesn't fix is usually taken from those bands, and is only rough.", "The change that spin–orbit coupling makes to the gap is from HSE06 made self-consistent with it.", "In our tests on 16 gaps under 4 eV, HSE06 with the coupling was 0.2 eV narrower than measured on average, and it can be 1 eV narrower in an ionic crystal.", "Coordinates of k are in the reciprocal axes of the conventional cell."], "structure": {"cell": {"a": 6.785, "c": 17.608}, "sites": [["Li", "3a", 0, 0, 0], ["Bi", "3a", 0, 0, 0.2165], ["Bi", "3a", 0, 0, 0.7127], ["Ta", "3a", 0, 0, 0.5104], ["S", "9b", 0.0309, 0.6333, 0.2738], ["S", "9b", 0.0687, 0.3388, 0.1106]], "relaxed_in": "r²SCAN", "starting_structure": "a calculated one from the Alexandria database"}, "values": {"band_gap_eV": 1.81, "gap_type": "indirect", "valence_top_at": "near k = (0.33, −0.25, 0.25)", "conduction_bottom_at": "zone-boundary point k = (0.5, 0, 0.5)", "least_direct_gap_eV": 1.93, "least_direct_gap_at": "near k = (0.33, −0.22, 0.13)", "band_gap_with_spin_orbit_eV": 1.5, "least_direct_gap_with_spin_orbit_eV": 1.54}, "ground_state": {"method": "r²SCAN", "program": "dft", "energy_above_hull_meV_per_atom": 29, "band_gap_eV": 1.38, "band_gap_with_spin_orbit_eV": 1.14, "magnetic_order": "none"}, "run_times": {"this_property": ["HSE06 single point with band energies, 2 runs (10 atoms): 13 s (16 k-points, bands at 5 k-points) and 25 s (4×4×4 k-mesh, bands at 2 k-points) on 16 vCPUs (AMD EPYC).", "HSE06+SOC single point with band energies (10 atoms, 16 k-points, bands at 5 k-points): 58 s on 16 vCPUs (AMD EPYC).", "Together these used 26 vCPU-minutes."]}}